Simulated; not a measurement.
{"formula": "LiGaO2", "space_group": "Pna2_1", "property": "relaxed structure and ground state", "method": {"name": "r²SCAN+D4", "program": "dft", "in_general": "The crystal is relaxed with density functional theory in a plane-wave PAW code, using r²SCAN+D4, with spin. That is r²SCAN, a meta-GGA functional, with the D4 correction for dispersion forces. DFT starts from a learned potential's guess (PET-MAD or PET-OMat) where that lies near the starting structure, and from the starting structure too where the guess goes far. A few collinear magnetic orders are tried wherever a moment survives, and the relaxation keeps the starting symmetry unless such an order lowers it. All this is at 0 K, for perfectly ordered crystals, without zero-point energy, spin–orbit coupling or a Hubbard U. D4 adds an attraction between pairs of atoms, whose strength goes by their elements, their numbers of neighbours and their estimated charges, and a term for triples. For many elements the pairs' strength can change abruptly with the number of neighbours, which put steps of up to 40 meV per atom in the energies of their measured crystals as we scaled the cells. Such steps turned up with Be, Na, Mg, K, Ca, Cr, Mn, Fe, Co, Ni, Rb, Sr, Tc, Ru, Pd, In, Sn, Cs, Ba, Eu, Re, Os, Tl and Pb, though seldom with some of them. Smaller ones, of up to about 7 meV per atom, also turned up with some of the other elements, most often Mo and W."}, "values": {"volume_Å3_per_atom": 10.6, "density_g_per_cm3": 4.26, "formation_energy_eV_per_atom": -2.25, "band_gap_eV": 4.01, "least_direct_gap_eV": 4.01, "magnetic_order": "none"}, "structure": {"cell": {"a": 5.378, "b": 6.323, "c": 4.986}, "sites": [["Li", "4a", 0.0819, 0.1243, 0], ["Ga", "4a", 0.0834, 0.6261, -0.0041], ["O", "4a", 0.0707, 0.6139, 0.6249], ["O", "4a", 0.0902, 0.1367, 0.6061]], "relaxed_in": "r²SCAN+D4", "starting_structure": "a measured one from the Crystallography Open Database", "before_relaxation": {"space_group": "Pna2_1", "cell": {"a": 5.395, "b": 6.367, "c": 5.005}, "sites": [["Li", "4a", 0.082, 0.128, 0], ["Ga", "4a", 0.0823, 0.6263, 0.01], ["O", "4a", 0.0682, 0.6117, 0.6405], ["O", "4a", 0.0931, 0.1376, 0.6163]]}}, "measured": ["Measured at an unlisted temperature: a = 5.395 Å, b = 6.367 Å and c = 5.005 Å (Inorganic Materials (USSR) 37, 281, 2001; COD 1526802). The relaxed volume is 1.4% smaller. In the measured cell, the relaxed fractional coordinates put every atom within 0.06 Å of its measured place."], "notes_on_the_results": {"notes": ["Relaxed LiGaO₂: space group Pna2_1, 16 atoms in the primitive cell, 10.60 Å³ per atom, 4.26 g/cm³", "Neighbours: Li has 4 O (1 at 1.95, 1 at 1.96 and 2 at 1.97 Å) [LiO₄ tetrahedron, angles 107 to 115°]. Ga has 4 O (1 at 1.84 and 3 at 1.85 Å) [GaO₄ tetrahedron]. O1 has 2 Ga at 1.85 Å and 2 Li at 1.95 and 1.97 Å. O2 has 2 Ga at 1.84 and 1.85 Å and 2 Li at 1.96 and 1.97 Å. The shortest Li–Ga distance is 3.06 Å, Li–Li 3.08 Å and Ga–Ga 3.09 Å.", "Formation energy: −2.250 eV per atom, from bcc Li (space group Im-3m), α-Ga (space group Cmce) and O₂ molecules.", "Magnetism: no moments survive from a start with parallel spins.", "Band gap (r²SCAN+D4): 4.01 eV, direct, at Γ."]}, "run_times": {"this_calculation": ["r²SCAN+D4 single point, 2 runs (16 atoms): 18 s (54 k-points, spin-polarised) and 18 s (240 k-points) on 4 vCPUs (AMD EPYC).", "r²SCAN+D4 relaxation (16 atoms, 54 k-points, 5 steps): 31 s on 4 vCPUs (AMD EPYC).", "r²SCAN+D4 single point with band energies (16 atoms, 54 k-points, bands at 93 k-points): 11 s on 16 vCPUs (AMD EPYC).", "r²SCAN+D4 single point with band energies (16 atoms, 54 k-points, bands at 4 k-points): 6 s on 4 vCPUs (AMD EPYC).", "Together these used 7.8 vCPU-minutes."]}}